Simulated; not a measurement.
{"formula": "Bi2O3", "space_group": "Pbcn", "property": "spin–orbit splittings at the band edges", "method": {"name": "r²SCAN with spin–orbit coupling", "program": "dft", "known_error": "In our tests on 11 semiconductors with no atom heavier than tellurium, r²SCAN's split-off energies were typically 5% under the measured ones (in Carrier and Wei, arXiv:cond-mat/0403409), while its gaps are usually too narrow, and its spin splittings have had only one test against measurement (Sakano et al., arXiv:1205.3005)."}, "notes": ["The bands, and so the gap, were made self-consistent with spin–orbit coupling, with no atom moved.", "The crystal has an inversion, which with time reversal keeps every level twofold, so no band's spins are split.", "Coordinates of k are in the reciprocal axes of the conventional cell.", "The remaining notes are on the crystal's structure and ground state.", "With spin–orbit coupling a gap in r²SCAN is usually too narrow, so it needn't be nearer the real one than the gap without."], "values": {"r²SCAN_gap_without_the_coupling_eV": 2.39, "r²SCAN_gap_with_the_coupling_eV": 2.29, "valence_top_at": "near k = (0.33, 0, 0)", "conduction_bottom_at": "Γ", "valence_spin_splitting_meV": 0, "valence_spin_splitting_coefficient_α_eV_Å": 0, "conduction_spin_splitting_meV": 0, "conduction_spin_splitting_coefficient_α_eV_Å": 0}, "measured": ["Measured on Bi2O3 (P21/c): band gap 2.8 eV (approximate).", "Measured on Bi2O3 (phase not stated): band gap 2.8 eV (n-type).", "Measured on Bi2O3 (cubic): band gap 2.9 eV (300 K, approximate)."], "structure": {"cell": {"a": 12.097, "b": 5.287, "c": 5.511}, "sites": [["Bi", "8d", 0.1248, 0.2052, 0.0533], ["O", "4c", 0, 0.9538, 0.25], ["O", "8d", 0.2006, 0.1166, 0.4098]], "relaxed_in": "r²SCAN", "starting_structure": "a calculated one from the Alexandria database"}, "ground_state": {"method": "r²SCAN", "program": "dft", "energy_above_hull_meV_per_atom": 6, "magnetic_order": "none"}, "notes_on_the_results": {"notes": ["Without the coupling, neither edge is a threefold level that lies clear of the other bands, so no split-off energy is given.", "The remaining notes are on the crystal's structure and ground state.", "The crystal lies 6 meV per atom above another structure of this formula, a measured one (COD 1526458) in space group P2_1/c.", "Without spin–orbit coupling, a wide gap in r²SCAN of an oxide of Bi is typically within about 10% of the measured edge of absorption."]}, "run_times": {"this_property": ["r²SCAN+SOC single point with band energies (20 atoms, 24 k-points, with a search for the band edges over many further k-points): 24 s on 16 vCPUs (AMD EPYC)."]}}